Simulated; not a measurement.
{"material": "ScIr on Si(110)", "family": "metallic compounds on silicon and germanium", "design": {"semiconductor": "Si", "face": "(110)", "contact": "ScIr"}, "name": "ScIr on Si(110)", "semiconductor": "Si", "semiconductor_face": "(110)", "contact": "ScIr", "contact_structure": "relaxed from COD 1537629", "contact_space_group": "Pm-3m", "spin": "none, so any magnetic order is left out", "terminating_element": null, "segregated_element": null, "method": "Periodic cells of alternating semiconductor and contact, each with two interfaces and its own orientation of the contact, which takes the strain. The learned potential PET-MAD chose each cell's endings and arrangement. Our DFT code then relaxed all but the semiconductor's middle in r²SCAN (PAW, 480 eV). A barrier joins r²SCAN's Fermi level to the bulk's HSE06 band edges through the electrostatic potential in that middle, with spin–orbit coupling in the valence edge. It and the interface energy are means of the cell's two interfaces. The interface energy is against the bulk semiconductor and the strained contact, whose strain energy is the learned potential's, at the chemical potentials given, and against the pure element for any added atoms. A relaxation has settled once its forces are under 0.12 eV/Å and the next step promises under 0.03 eV, or once they are under 0.35 eV/Å and two steps have gained under 0.03 eV.", "check_against_measurements": {"summary": "This method failed its comparison with measurements on such contacts. Against published barriers of 12 compound contacts on Si and Ge, half of them sputtered nitrides and most with one reading, it was 0.30 eV off (root mean square). The difference between two contacts was 0.36 eV off, which is worse than the 0.26 eV of predicting none, and had the right sign in only 7 of 18 pairs that differ by 0.2 eV or more. Three of the nitrides, including the worst miss, had an amorphous layer at the interface, which the calculation lacks, but it fails without them too. SiGe and interface energies are unchecked. So these values are this method's, and aren't known to be a real contact's.", "properties": {}}, "notes": ["every interface is clean and at 0 K; the search lets the outer 3 to 4 Å of each crystal mix, which for a reactive metal can take up most or all of the contact, as that may be only 11 Å thick", "the search is short and can miss the lowest arrangement, and the barriers have no image lowering or band bending", "the k-mesh is shifted to leave out the zone's centre, so states at a band's very edge aren't sampled; a negative barrier means that the Fermi level lies in the band, and its size is rough", "VASP supplied the band edges' small steps from the k-mesh to the true extrema, and the spin–orbit shift"], "caution": "Some of these results are doubtful; see the notes after them.", "electron_barrier_eV": 0.3, "hole_barrier_eV": 0.81, "hse06_band_gap_eV": 1.12, "interface_energy_J_per_m2": 0.52, "values_are": "means over the cells", "cells_without_a_result": 0, "barrier_standard_error_eV": 0.1, "barrier_standard_error_is": "from these cells' scatter", "chemical_potentials_against_the_elements_eV": {"Si": 0.0, "Sc": -1.14, "Ir": -1.14}, "cells": [{"contact_face": "(110)", "contact_strains_percent": [-2.2, -2.2], "area_angstrom2": 41.8, "formula": "Ir17Sc18Si49", "electron_barrier_eV": 0.48, "hole_barrier_eV": 0.64, "interface_energy_J_per_m2": 0.42, "rough_electron_barriers_at_the_semiconductors_upper_and_lower_faces_from_the_field_in_its_middle_eV": [0.55, 0.41], "k_mesh": [6, 4, 1], "largest_force_eV_per_angstrom": 0.061, "relaxation_settled": true, "thickest_mixed_layer_angstrom": 0.0, "contact_atoms": 35, "contact_atoms_over_3.6_angstrom_from_the_semiconductors": 20, "structure_from_the_learned_potential": {"lattice_angstrom": [[0.0, 5.44, 0.0], [-7.693, 0.0, 0.0], [2.038, 2.475, 37.034]], "species": ["Sc", "Sc", "Sc", "Ir", "Ir", "Ir", "Ir", "Ir", "Sc", "Sc", "Si", "Sc", "Si", "Si", "Si", "Si", "Si", "Si", "Si", "Si", "Si", "Si", "Si", "Si", "Si", "Si", "Si", "Si", "Si", "Si", "Si", "Si", "Si", "Si", "Si", "Si", "Si", "Si", "Si", "Si", "Si", "Si", "Si", "Si", "Si", "Si", "Si", "Si", "Si", "Si", "Si", "Si", "Si", "Si", "Si", "Si", "Si", "Si", "Si", "Si", "Sc", "Sc", "Sc", "Ir", "Ir", "Ir", "Ir", "Ir", "Ir", "Sc", "Sc", "Sc", "Ir", "Ir", "Ir", "Sc", "Sc", "Sc", "Ir", "Ir", "Ir", "Sc", "Sc", "Sc"], "cartesian_positions_angstrom": [[-1.075, 3.558, -14.108], [-3.622, 1.801, -14.118], [-6.173, 5.446, -14.116], [-3.634, 4.52, -14.088], [-6.177, 2.712, -14.054], [-1.075, 0.864, -14.057], [-7.375, 4.491, -11.918], [-4.781, 0.883, -11.834], [-2.236, 5.116, -11.77], [-7.509, 1.808, -11.716], [-2.515, 2.391, -11.633], [-4.954, 3.602, -11.608], [-7.632, 5.295, -9.696], [-5.768, 1.363, -9.589], [-3.86, 0.038, -9.591], [-1.864, 1.335, -9.528], [-3.848, 4.064, -7.708], [-7.685, 4.09, -7.684], [-5.77, 2.741, -7.695], [-1.907, 2.738, -7.662], [-5.759, 1.365, -5.778], [-1.924, 1.354, -5.762], [-3.846, -0.008, -5.779], [0.008, 0.012, -5.767], [-3.846, 4.08, -3.846], [0.0, 4.08, -3.846], [-1.923, 2.72, -3.846], [-5.77, 2.72, -3.846], [-1.923, 1.36, -1.923], [-5.77, 1.36, -1.923], [0.0, 0.0, -1.923], [-3.846, 0.0, -1.923], [0.0, 4.08, 0.0], [-3.846, 4.08, 0.0], [-5.77, 2.72, 0.0], [-1.923, 2.72, 0.0], [-5.77, 1.36, 1.923], [-1.923, 1.36, 1.923], [-3.846, 0.0, 1.923], [0.0, 0.0, 1.923], [-3.846, 4.08, 3.846], [0.0, 4.08, 3.846], [-1.923, 2.72, 3.846], [-5.77, 2.72, 3.846], [-1.922, 1.356, 5.77], [-5.777, 1.36, 5.774], [-0.0, -0.006, 5.776], [-3.854, -0.0, 5.771], [-3.861, 4.059, 7.682], [-1.922, 2.732, 7.682], [-7.69, 4.089, 7.714], [-5.786, 2.702, 7.714], [-3.839, 5.427, 9.585], [-1.949, 1.36, 9.584], [-0.023, 0.025, 9.642], [-5.768, 1.32, 9.64], [-5.751, 2.791, 11.462], [-0.032, 3.99, 11.465], [-1.936, 2.554, 11.592], [-3.852, 4.231, 11.594], [-6.738, 0.669, 13.411], [-4.113, 2.411, 13.645], [-1.672, 4.366, 13.647], [-6.74, 3.392, 13.702], [-1.562, 1.591, 13.764], [-4.226, 5.187, 13.766], [-5.471, 1.565, 15.929], [-0.318, 5.212, 15.93], [-2.894, 3.388, 16.004], [-0.323, 2.487, 15.98], [-5.463, 4.285, 15.982], [-2.894, 0.667, 16.017], [-6.74, 3.388, 18.318], [-4.184, 5.205, 18.32], [-1.607, 1.575, 18.323], [-6.738, 0.666, 18.278], [-4.183, 2.476, 18.289], [-1.605, 4.296, 18.286], [-5.456, 1.551, 20.613], [-2.888, 3.391, 20.585], [-0.323, 5.196, 20.605], [-5.45, 4.275, 20.629], [-2.89, 0.662, 20.622], [-0.321, 2.469, 20.625]]}, "structure_relaxed_in_r2scan": {"lattice_angstrom": [[0.0, 5.44, 0.0], [-7.693, 0.0, 0.0], [2.055, 2.45, 37.028]], "species": ["Sc", "Sc", "Sc", "Ir", "Ir", "Ir", "Ir", "Ir", "Sc", "Sc", "Si", "Sc", "Si", "Si", "Si", "Si", "Si", "Si", "Si", "Si", "Si", "Si", "Si", "Si", "Si", "Si", "Si", "Si", "Si", "Si", "Si", "Si", "Si", "Si", "Si", "Si", "Si", "Si", "Si", "Si", "Si", "Si", "Si", "Si", "Si", "Si", "Si", "Si", "Si", "Si", "Si", "Si", "Si", "Si", "Si", "Si", "Si", "Si", "Si", "Si", "Sc", "Sc", "Sc", "Ir", "Ir", "Ir", "Ir", "Ir", "Ir", "Sc", "Sc", "Sc", "Ir", "Ir", "Ir", "Sc", "Sc", "Sc", "Ir", "Ir", "Ir", "Sc", "Sc", "Sc"], "cartesian_positions_angstrom": [[-1.082, 3.563, -14.115], [-3.626, 1.809, -14.125], [-6.182, 5.451, -14.125], [-3.629, 4.528, -14.099], [-6.186, 2.716, -14.075], [-1.08, 0.865, -14.052], [-7.345, 4.466, -11.912], [-4.79, 0.874, -11.833], [-2.224, 5.045, -11.773], [-7.517, 1.812, -11.734], [-2.563, 2.333, -11.59], [-4.943, 3.599, -11.665], [-7.616, 5.301, -9.706], [-5.765, 1.386, -9.585], [-3.871, 0.031, -9.581], [-1.86, 1.294, -9.512], [-3.844, 4.058, -7.708], [-7.676, 4.095, -7.69], [-5.767, 2.74, -7.688], [-1.898, 2.734, -7.672], [-5.763, 1.361, -5.775], [-1.922, 1.359, -5.763], [-3.843, -0.006, -5.784], [0.004, 0.01, -5.769], [-3.846, 4.08, -3.846], [0.0, 4.08, -3.846], [-1.923, 2.72, -3.846], [-5.77, 2.72, -3.846], [-1.923, 1.36, -1.923], [-5.77, 1.36, -1.923], [0.0, 0.0, -1.923], [-3.846, 0.0, -1.923], [0.0, 4.08, 0.0], [-3.846, 4.08, 0.0], [-5.77, 2.72, 0.0], [-1.923, 2.72, 0.0], [-5.77, 1.36, 1.923], [-1.923, 1.36, 1.923], [-3.846, 0.0, 1.923], [0.0, 0.0, 1.923], [-3.846, 4.08, 3.846], [0.0, 4.08, 3.846], [-1.923, 2.72, 3.846], [-5.77, 2.72, 3.846], [-1.923, 1.356, 5.772], [-5.776, 1.361, 5.774], [-0.001, -0.005, 5.776], [-3.852, 0.0, 5.773], [-3.855, 4.065, 7.686], [-1.925, 2.73, 7.686], [-7.694, 4.084, 7.71], [-5.779, 2.709, 7.709], [-3.836, 5.424, 9.599], [-1.946, 1.369, 9.599], [-0.019, 0.032, 9.625], [-5.764, 1.321, 9.622], [-5.767, 2.774, 11.455], [-0.02, 4.016, 11.456], [-1.936, 2.588, 11.598], [-3.854, 4.207, 11.597], [-6.737, 0.673, 13.472], [-4.118, 2.409, 13.66], [-1.673, 4.375, 13.664], [-6.742, 3.394, 13.699], [-1.552, 1.578, 13.751], [-4.236, 5.208, 13.752], [-5.463, 1.568, 15.948], [-0.327, 5.218, 15.95], [-2.895, 3.392, 16.005], [-0.324, 2.494, 15.977], [-5.465, 4.29, 15.975], [-2.895, 0.672, 16.016], [-6.736, 3.384, 18.301], [-4.18, 5.203, 18.309], [-1.605, 1.575, 18.305], [-6.736, 0.664, 18.281], [-4.177, 2.481, 18.287], [-1.605, 4.293, 18.29], [-5.453, 1.55, 20.623], [-2.882, 3.385, 20.6], [-0.317, 5.188, 20.601], [-5.444, 4.27, 20.62], [-2.882, 0.661, 20.611], [-0.318, 2.466, 20.615]]}}, {"contact_face": "(100)", "contact_strains_percent": [3.7, -2.2], "area_angstrom2": 62.8, "formula": "Ir29Sc27Si79", "electron_barrier_eV": 0.02, "hole_barrier_eV": 1.1, "interface_energy_J_per_m2": 0.65, "rough_electron_barriers_at_the_semiconductors_upper_and_lower_faces_from_the_field_in_its_middle_eV": [0.09, -0.06], "depth_of_the_deepest_atom_whose_bonding_differs_from_the_bulks_angstrom": 3.9, "k_mesh": [4, 4, 1], "largest_force_eV_per_angstrom": 0.101, "relaxation_settled": true, "thickest_mixed_layer_angstrom": 2.6, "contact_atoms": 56, "contact_atoms_over_3.6_angstrom_from_the_semiconductors": 29, "structure_from_the_learned_potential": {"lattice_angstrom": [[3.846, 5.44, 0.0], [-7.693, 5.44, 0.0], [-4.463, -0.803, 39.077]], "species": ["Ir", "Ir", "Ir", "Ir", "Ir", "Ir", "Sc", "Sc", "Sc", "Sc", "Sc", "Sc", "Ir", "Ir", "Ir", "Ir", "Ir", "Ir", "Si", "Si", "Si", "Si", "Si", "Si", "Sc", "Sc", "Si", "Si", "Si", "Si", "Si", "Si", "Si", "Si", "Si", "Si", "Si", "Si", "Si", "Si", "Si", "Si", "Si", "Si", "Si", "Si", "Si", "Si", "Si", "Si", "Si", "Si", "Si", "Si", "Si", "Si", "Si", "Si", "Si", "Si", "Si", "Si", "Si", "Si", "Si", "Si", "Si", "Si", "Si", "Si", "Si", "Si", "Si", "Si", "Si", "Si", "Si", "Si", "Si", "Si", "Si", "Si", "Si", "Si", "Si", "Si", "Si", "Si", "Si", "Si", "Si", "Si", "Sc", "Si", "Si", "Si", "Si", "Si", "Si", "Ir", "Si", "Ir", "Ir", "Ir", "Ir", "Sc", "Sc", "Sc", "Sc", "Sc", "Sc", "Ir", "Ir", "Ir", "Ir", "Ir", "Ir", "Sc", "Sc", "Sc", "Sc", "Sc", "Sc", "Ir", "Ir", "Ir", "Ir", "Ir", "Ir", "Sc", "Sc", "Sc", "Sc", "Sc", "Sc"], "cartesian_positions_angstrom": [[-5.897, 4.811, -16.473], [-3.955, 7.537, -16.441], [-1.379, 5.696, -16.304], [1.162, 3.923, -16.275], [-3.285, 2.952, -16.294], [-0.752, 1.182, -16.288], [-1.742, 8.017, -14.908], [-3.725, 5.231, -14.903], [-6.118, 7.06, -14.87], [-4.254, 9.795, -14.792], [-1.051, 3.438, -14.605], [0.888, 6.142, -14.438], [-1.712, 5.882, -13.309], [-0.261, 1.057, -13.085], [-3.87, 7.61, -13.071], [-3.664, 3.105, -13.02], [1.44, 3.585, -12.908], [-5.943, 4.586, -12.909], [-3.735, 5.328, -12.1], [-1.757, 2.373, -12.026], [-0.375, 4.67, -11.959], [-5.86, 6.851, -11.983], [-1.824, 7.81, -11.919], [-4.276, 9.815, -11.887], [0.108, 2.793, -10.246], [-3.594, 3.045, -10.215], [-0.119, 5.509, -9.652], [-3.714, 5.616, -9.619], [-3.9, 10.597, -9.64], [-5.802, 6.501, -9.55], [-1.914, 7.017, -9.587], [1.952, 6.578, -9.527], [1.872, 2.648, -7.738], [-0.003, 4.116, -7.706], [-3.757, 4.175, -7.67], [-1.896, 2.693, -7.702], [-3.896, 9.435, -7.647], [-1.863, 8.274, -7.642], [-1.876, 6.828, -5.776], [-5.814, 6.779, -5.778], [-1.916, 1.352, -5.759], [-3.821, 5.505, -5.747], [-0.026, -0.029, -5.771], [0.013, 5.446, -5.764], [-3.846, 4.08, -3.846], [-3.846, 9.519, -3.846], [0.0, 4.08, -3.846], [-1.923, 8.159, -3.846], [1.923, 2.72, -3.846], [-1.923, 2.72, -3.846], [-1.923, 6.8, -1.923], [-5.77, 6.8, -1.923], [-1.923, 1.36, -1.923], [-3.846, 5.44, -1.923], [0.0, 0.0, -1.923], [0.0, 5.44, -1.923], [-3.846, 4.08, 0.0], [-3.846, 9.519, 0.0], [0.0, 4.08, 0.0], [-1.923, 8.159, 0.0], [1.923, 2.72, 0.0], [-1.923, 2.72, 0.0], [-1.923, 6.8, 1.923], [-5.77, 6.8, 1.923], [-1.923, 1.36, 1.923], [-3.846, 5.44, 1.923], [0.0, 0.0, 1.923], [0.0, 5.44, 1.923], [-3.846, 4.08, 3.846], [-3.846, 9.519, 3.846], [0.0, 4.08, 3.846], [-1.923, 8.159, 3.846], [1.923, 2.72, 3.846], [-1.923, 2.72, 3.846], [-1.914, 6.804, 5.744], [-5.802, 6.77, 5.776], [-1.912, 1.363, 5.769], [-3.835, 5.453, 5.785], [-0.033, -0.017, 5.763], [0.011, 5.448, 5.772], [-1.92, 8.269, 7.563], [-3.919, 9.478, 7.656], [-3.795, 4.081, 7.707], [-1.919, 2.697, 7.713], [-0.008, 4.093, 7.717], [-5.803, 8.076, 7.744], [-1.952, 6.955, 9.419], [-5.74, 6.468, 9.571], [-3.684, 5.431, 9.635], [-3.963, 10.714, 9.631], [-0.112, 5.541, 9.634], [1.867, 6.763, 9.637], [0.239, 2.816, 10.278], [-2.073, 7.899, 11.542], [-1.899, 2.5, 11.798], [-4.254, 9.916, 11.868], [-0.429, 4.692, 11.922], [-5.793, 6.894, 12.007], [-3.627, 5.471, 12.033], [-5.761, 4.555, 12.815], [-3.96, 2.848, 12.868], [1.428, 3.645, 12.878], [-0.303, 1.177, 13.0], [-3.831, 7.767, 13.074], [-1.6, 6.147, 13.187], [0.898, 6.202, 14.456], [-1.04, 3.553, 14.513], [-4.218, 9.917, 14.748], [-3.651, 5.3, 14.798], [-6.109, 7.145, 14.818], [-1.713, 8.123, 14.986], [1.172, 4.019, 16.215], [-1.36, 5.784, 16.272], [-0.733, 1.301, 16.249], [-3.22, 3.08, 16.292], [-3.942, 7.616, 16.386], [-5.847, 4.928, 16.442], [-6.185, 7.19, 17.948], [-3.586, 5.343, 17.975], [-1.042, 3.544, 17.86], [-4.267, 9.901, 17.926], [-1.668, 8.063, 18.011], [0.877, 6.263, 17.838], [1.191, 4.013, 19.477], [-3.917, 7.616, 19.549], [-1.36, 5.808, 19.526], [-0.736, 1.285, 19.489], [-5.839, 4.897, 19.56], [-3.286, 3.093, 19.549], [-6.159, 7.156, 21.08], [-3.606, 5.353, 21.216], [-1.064, 3.558, 21.088], [-4.232, 9.881, 21.083], [-1.681, 8.075, 21.204], [0.865, 6.281, 21.074]]}, "structure_relaxed_in_r2scan": {"lattice_angstrom": [[3.846, 5.44, 0.0], [-7.693, 5.44, 0.0], [-4.456, -0.808, 39.075]], "species": ["Ir", "Ir", "Ir", "Ir", "Ir", "Ir", "Sc", "Sc", "Sc", "Sc", "Sc", "Sc", "Ir", "Ir", "Ir", "Ir", "Ir", "Ir", "Si", "Si", "Si", "Si", "Si", "Si", "Sc", "Sc", "Si", "Si", "Si", "Si", "Si", "Si", "Si", "Si", "Si", "Si", "Si", "Si", "Si", "Si", "Si", "Si", "Si", "Si", "Si", "Si", "Si", "Si", "Si", "Si", "Si", "Si", "Si", "Si", "Si", "Si", "Si", "Si", "Si", "Si", "Si", "Si", "Si", "Si", "Si", "Si", "Si", "Si", "Si", "Si", "Si", "Si", "Si", "Si", "Si", "Si", "Si", "Si", "Si", "Si", "Si", "Si", "Si", "Si", "Si", "Si", "Si", "Si", "Si", "Si", "Si", "Si", "Sc", "Si", "Si", "Si", "Si", "Si", "Si", "Ir", "Si", "Ir", "Ir", "Ir", "Ir", "Sc", "Sc", "Sc", "Sc", "Sc", "Sc", "Ir", "Ir", "Ir", "Ir", "Ir", "Ir", "Sc", "Sc", "Sc", "Sc", "Sc", "Sc", "Ir", "Ir", "Ir", "Ir", "Ir", "Ir", "Sc", "Sc", "Sc", "Sc", "Sc", "Sc"], "cartesian_positions_angstrom": [[-5.891, 4.827, -16.45], [-3.959, 7.532, -16.428], [-1.379, 5.706, -16.309], [1.162, 3.922, -16.286], [-3.293, 2.972, -16.322], [-0.761, 1.197, -16.291], [-1.738, 8.038, -14.915], [-3.699, 5.228, -14.884], [-6.135, 7.064, -14.854], [-4.272, 9.815, -14.788], [-1.056, 3.461, -14.603], [0.873, 6.166, -14.457], [-1.688, 5.938, -13.249], [-0.268, 1.082, -13.021], [-3.887, 7.619, -13.162], [-3.724, 3.054, -12.94], [1.439, 3.576, -12.885], [-5.949, 4.594, -12.924], [-3.732, 5.321, -12.091], [-1.772, 2.398, -12.0], [-0.361, 4.653, -11.956], [-5.824, 6.838, -11.976], [-1.942, 7.865, -11.873], [-4.245, 9.766, -11.9], [0.139, 2.764, -10.234], [-3.653, 2.977, -10.178], [-0.118, 5.484, -9.651], [-3.715, 5.563, -9.603], [-3.89, 10.581, -9.677], [-5.773, 6.48, -9.544], [-1.952, 6.988, -9.577], [1.952, 6.557, -9.519], [1.883, 2.654, -7.742], [-0.002, 4.11, -7.698], [-3.757, 4.154, -7.644], [-1.9, 2.688, -7.699], [-3.894, 9.451, -7.659], [-1.872, 8.276, -7.637], [-1.882, 6.827, -5.776], [-5.813, 6.79, -5.783], [-1.912, 1.35, -5.764], [-3.828, 5.506, -5.743], [-0.021, -0.028, -5.772], [0.006, 5.442, -5.762], [-3.846, 4.08, -3.846], [-3.846, 9.519, -3.846], [0.0, 4.08, -3.846], [-1.923, 8.159, -3.846], [1.923, 2.72, -3.846], [-1.923, 2.72, -3.846], [-1.923, 6.8, -1.923], [-5.77, 6.8, -1.923], [-1.923, 1.36, -1.923], [-3.846, 5.44, -1.923], [0.0, 0.0, -1.923], [0.0, 5.44, -1.923], [-3.846, 4.08, 0.0], [-3.846, 9.519, 0.0], [0.0, 4.08, 0.0], [-1.923, 8.159, 0.0], [1.923, 2.72, 0.0], [-1.923, 2.72, 0.0], [-1.923, 6.8, 1.923], [-5.77, 6.8, 1.923], [-1.923, 1.36, 1.923], [-3.846, 5.44, 1.923], [0.0, 0.0, 1.923], [0.0, 5.44, 1.923], [-3.846, 4.08, 3.846], [-3.846, 9.519, 3.846], [0.0, 4.08, 3.846], [-1.923, 8.159, 3.846], [1.923, 2.72, 3.846], [-1.923, 2.72, 3.846], [-1.916, 6.806, 5.746], [-5.794, 6.776, 5.78], [-1.911, 1.358, 5.764], [-3.835, 5.447, 5.79], [-0.027, -0.019, 5.762], [0.006, 5.443, 5.768], [-1.915, 8.264, 7.566], [-3.91, 9.489, 7.664], [-3.788, 4.078, 7.712], [-1.921, 2.68, 7.704], [0.0, 4.092, 7.71], [-5.786, 8.075, 7.747], [-1.959, 6.956, 9.431], [-5.716, 6.472, 9.573], [-3.678, 5.408, 9.65], [-3.96, 10.712, 9.65], [-0.128, 5.517, 9.642], [1.844, 6.76, 9.631], [0.193, 2.769, 10.264], [-2.13, 7.942, 11.532], [-1.924, 2.545, 11.812], [-4.207, 9.884, 11.87], [-0.462, 4.649, 11.933], [-5.786, 6.897, 11.99], [-3.661, 5.517, 12.052], [-5.774, 4.537, 12.823], [-3.986, 2.85, 12.846], [1.414, 3.657, 12.868], [-0.328, 1.209, 12.95], [-3.842, 7.788, 13.117], [-1.619, 6.163, 13.148], [0.887, 6.244, 14.5], [-1.008, 3.571, 14.563], [-4.218, 9.941, 14.74], [-3.64, 5.313, 14.809], [-6.101, 7.15, 14.794], [-1.714, 8.132, 14.976], [1.201, 4.021, 16.25], [-1.346, 5.796, 16.293], [-0.733, 1.31, 16.26], [-3.228, 3.086, 16.325], [-3.935, 7.627, 16.39], [-5.841, 4.937, 16.425], [-6.18, 7.193, 17.942], [-3.581, 5.354, 17.979], [-1.028, 3.555, 17.871], [-4.257, 9.912, 17.93], [-1.662, 8.072, 18.015], [0.887, 6.264, 17.855], [1.192, 4.013, 19.503], [-3.908, 7.619, 19.54], [-1.356, 5.813, 19.536], [-0.729, 1.298, 19.505], [-5.83, 4.904, 19.552], [-3.274, 3.096, 19.537], [-6.157, 7.164, 21.08], [-3.599, 5.355, 21.217], [-1.058, 3.564, 21.101], [-4.227, 9.888, 21.082], [-1.671, 8.083, 21.202], [0.871, 6.287, 21.08]]}}, {"contact_face": "(100)", "contact_strains_percent": [6.1, -4.4], "area_angstrom2": 83.7, "formula": "Ir40Sc34Si112", "electron_barrier_eV": 0.35, "hole_barrier_eV": 0.77, "interface_energy_J_per_m2": 0.49, "k_mesh": [4, 2, 1], "largest_force_eV_per_angstrom": 0.112, "relaxation_settled": true, "thickest_mixed_layer_angstrom": 1.6, "contact_atoms": 74, "contact_atoms_over_3.6_angstrom_from_the_semiconductors": 40, "structure_from_the_learned_potential": {"lattice_angstrom": [[3.846, 5.44, 0.0], [-11.539, 5.44, 0.0], [3.131, -1.217, 40.949]], "species": ["Ir", "Ir", "Ir", "Ir", "Ir", "Ir", "Ir", "Ir", "Sc", "Sc", "Sc", "Sc", "Sc", "Sc", "Sc", "Sc", "Ir", "Ir", "Ir", "Ir", "Ir", "Ir", "Ir", "Ir", "Si", "Si", "Si", "Si", "Si", "Si", "Si", "Si", "Sc", "Si", "Si", "Si", "Si", "Si", "Si", "Si", "Si", "Si", "Si", "Si", "Si", "Si", "Si", "Si", "Si", "Si", "Si", "Si", "Si", "Si", "Si", "Si", "Si", "Si", "Si", "Si", "Si", "Si", "Si", "Si", "Si", "Si", "Si", "Si", "Si", "Si", "Si", "Si", "Si", "Si", "Si", "Si", "Si", "Si", "Si", "Si", "Si", "Si", "Si", "Si", "Si", "Si", "Si", "Si", "Si", "Si", "Si", "Si", "Si", "Si", "Si", "Si", "Si", "Si", "Si", "Si", "Si", "Si", "Si", "Si", "Si", "Si", "Si", "Si", "Si", "Si", "Si", "Si", "Si", "Si", "Si", "Si", "Si", "Si", "Si", "Si", "Si", "Si", "Si", "Si", "Si", "Si", "Si", "Si", "Si", "Sc", "Si", "Si", "Si", "Si", "Si", "Si", "Si", "Ir", "Si", "Ir", "Ir", "Ir", "Ir", "Ir", "Ir", "Ir", "Sc", "Sc", "Sc", "Sc", "Sc", "Sc", "Sc", "Sc", "Ir", "Ir", "Ir", "Ir", "Ir", "Ir", "Ir", "Ir", "Sc", "Sc", "Sc", "Sc", "Sc", "Sc", "Sc", "Sc", "Ir", "Ir", "Ir", "Ir", "Ir", "Ir", "Ir", "Ir", "Sc", "Sc", "Sc", "Sc", "Sc", "Sc", "Sc", "Sc"], "cartesian_positions_angstrom": [[-8.991, 6.004, -18.272], [-7.068, 8.732, -18.266], [-2.259, 4.635, -18.281], [-4.728, 6.616, -18.259], [-0.356, 7.341, -18.259], [0.22, 2.651, -18.183], [2.161, 5.357, -18.172], [-6.644, 3.853, -18.208], [-2.008, 2.31, -16.721], [-0.045, 5.037, -16.68], [-4.413, 4.215, -16.687], [-2.588, 6.898, -16.68], [-6.967, 6.097, -16.607], [-5.115, 8.835, -16.534], [-10.916, 5.911, -16.454], [-8.996, 8.577, -16.452], [-6.481, 3.634, -15.02], [0.023, 2.918, -14.975], [2.125, 5.745, -14.852], [-0.41, 7.205, -14.86], [-2.174, 4.84, -14.789], [-4.736, 6.171, -14.636], [-8.934, 5.14, -14.477], [-7.277, 7.462, -14.421], [-7.443, 9.82, -14.13], [-9.583, 7.404, -13.964], [-2.148, 2.507, -13.922], [-4.264, 3.996, -13.814], [0.07, 5.026, -13.769], [-5.141, 8.329, -13.724], [-2.572, 7.006, -13.693], [-6.756, 5.344, -13.405], [-0.186, 1.162, -12.57], [-7.629, 9.462, -11.634], [-9.611, 8.192, -11.574], [0.013, 4.173, -11.542], [-1.986, 2.877, -11.495], [-4.085, 3.858, -11.472], [-2.116, 7.905, -11.454], [-5.549, 8.42, -11.428], [-7.439, 4.292, -11.355], [-7.676, 10.874, -9.688], [-1.902, 1.367, -9.665], [-9.603, 6.817, -9.653], [0.015, 5.454, -9.594], [-3.937, 5.346, -9.622], [-5.664, 6.912, -9.604], [-2.001, 6.649, -9.537], [-7.593, 5.61, -9.496], [-1.906, 2.723, -7.719], [-7.69, 9.529, -7.729], [-1.964, 8.109, -7.675], [1.922, 2.727, -7.714], [0.015, 4.086, -7.687], [-7.646, 4.147, -7.649], [-3.882, 4.011, -7.695], [-5.718, 8.24, -7.678], [-5.748, 6.827, -5.778], [-1.938, 6.775, -5.752], [-9.611, 6.808, -5.78], [-1.918, 1.364, -5.783], [-7.672, 5.478, -5.734], [-3.859, 5.416, -5.782], [-11.537, 5.444, -5.785], [0.003, 5.443, -5.765], [-7.693, 4.08, -3.846], [-3.846, 4.08, -3.846], [-7.693, 9.519, -3.846], [0.0, 4.08, -3.846], [-5.77, 8.159, -3.846], [-5.77, 2.72, -3.846], [-9.616, 8.159, -3.846], [-1.923, 2.72, -3.846], [-5.77, 6.8, -1.923], [-1.923, 6.8, -1.923], [-9.616, 6.8, -1.923], [-1.923, 1.36, -1.923], [-7.693, 5.44, -1.923], [-3.846, 5.44, -1.923], [-11.539, 5.44, -1.923], [0.0, 5.44, -1.923], [-7.693, 4.08, 0.0], [-3.846, 4.08, 0.0], [-7.693, 9.519, 0.0], [0.0, 4.08, 0.0], [-5.77, 8.159, 0.0], [-5.77, 2.72, 0.0], [-9.616, 8.159, 0.0], [-1.923, 2.72, 0.0], [-5.77, 6.8, 1.923], [-1.923, 6.8, 1.923], [-9.616, 6.8, 1.923], [-1.923, 1.36, 1.923], [-7.693, 5.44, 1.923], [-3.846, 5.44, 1.923], [-11.539, 5.44, 1.923], [0.0, 5.44, 1.923], [-7.693, 4.08, 3.846], [-3.846, 4.08, 3.846], [-7.693, 9.519, 3.846], [0.0, 4.08, 3.846], [-5.77, 8.159, 3.846], [-5.77, 2.72, 3.846], [-9.616, 8.159, 3.846], [-1.923, 2.72, 3.846], [-5.808, 6.756, 5.752], [-1.896, 6.804, 5.752], [-9.636, 6.799, 5.768], [-1.91, 1.368, 5.783], [-7.736, 5.413, 5.757], [-3.831, 5.465, 5.766], [-11.546, 5.427, 5.808], [0.014, 5.451, 5.767], [-7.758, 3.936, 7.587], [-5.731, 2.777, 7.618], [1.901, 2.717, 7.691], [-5.851, 8.076, 7.686], [-1.89, 2.769, 7.694], [0.027, 4.121, 7.711], [-3.801, 4.125, 7.707], [-7.699, 9.496, 7.759], [-7.794, 5.173, 9.504], [-5.942, 6.595, 9.51], [-3.836, 5.645, 9.532], [0.047, 5.592, 9.56], [-1.869, 6.98, 9.572], [-9.488, 6.783, 9.591], [-1.838, 1.41, 9.653], [-7.763, 10.83, 9.732], [-1.944, 3.996, 10.547], [-8.455, 8.098, 11.333], [-8.097, 4.351, 11.739], [-1.666, 7.876, 11.784], [-5.963, 6.786, 11.839], [-10.462, 5.812, 11.911], [0.274, 4.837, 11.913], [-3.854, 5.322, 11.966], [2.679, 4.885, 12.051], [-1.424, 1.822, 12.133], [0.929, 2.621, 12.526], [-6.428, 8.974, 12.599], [-3.884, 7.641, 12.849], [-5.97, 4.588, 12.916], [-3.431, 3.122, 12.9], [-1.655, 5.767, 12.976], [-8.185, 6.494, 13.05], [0.889, 5.986, 14.42], [-1.066, 3.339, 14.464], [-8.596, 9.03, 14.515], [-10.595, 6.343, 14.661], [-8.143, 4.319, 14.708], [-6.097, 7.086, 14.705], [-1.729, 7.875, 14.708], [-3.689, 5.156, 14.748], [-8.317, 6.761, 16.214], [-3.363, 2.761, 16.188], [-1.446, 5.508, 16.182], [-5.889, 4.762, 16.268], [-6.418, 9.486, 16.284], [-3.941, 7.493, 16.293], [0.903, 3.458, 16.231], [-1.064, 0.698, 16.276], [-10.447, 6.463, 17.875], [-1.251, 3.099, 17.817], [-3.67, 5.109, 17.867], [-6.122, 7.13, 17.897], [-8.529, 9.172, 17.866], [0.66, 5.814, 17.825], [-1.739, 7.836, 17.87], [-8.051, 4.423, 17.898], [-6.336, 9.53, 19.511], [-1.048, 0.692, 19.504], [-3.447, 2.729, 19.463], [-5.857, 4.766, 19.448], [-8.259, 6.812, 19.497], [0.874, 3.409, 19.502], [-1.528, 5.446, 19.445], [-3.931, 7.486, 19.455], [-10.402, 6.475, 21.093], [-1.316, 3.052, 21.067], [-3.719, 5.09, 21.087], [-6.068, 7.173, 21.132], [-8.468, 9.199, 21.096], [0.606, 5.778, 21.061], [-1.795, 7.814, 21.1], [-7.995, 4.454, 21.131]]}, "structure_relaxed_in_r2scan": {"lattice_angstrom": [[3.846, 5.44, 0.0], [-11.539, 5.44, 0.0], [3.134, -1.209, 40.956]], "species": ["Ir", "Ir", "Ir", "Ir", "Ir", "Ir", "Ir", "Ir", "Sc", "Sc", "Sc", "Sc", "Sc", "Sc", "Sc", "Sc", "Ir", "Ir", "Ir", "Ir", "Ir", "Ir", "Ir", "Ir", "Si", "Si", "Si", "Si", "Si", "Si", "Si", "Si", "Sc", "Si", "Si", "Si", "Si", "Si", "Si", "Si", "Si", "Si", "Si", "Si", "Si", "Si", "Si", "Si", "Si", "Si", "Si", "Si", "Si", "Si", "Si", "Si", "Si", "Si", "Si", "Si", "Si", "Si", "Si", "Si", "Si", "Si", "Si", "Si", "Si", "Si", "Si", "Si", "Si", "Si", "Si", "Si", "Si", "Si", "Si", "Si", "Si", "Si", "Si", "Si", "Si", "Si", "Si", "Si", "Si", "Si", "Si", "Si", "Si", "Si", "Si", "Si", "Si", "Si", "Si", "Si", "Si", "Si", "Si", "Si", "Si", "Si", "Si", "Si", "Si", "Si", "Si", "Si", "Si", "Si", "Si", "Si", "Si", "Si", "Si", "Si", "Si", "Si", "Si", "Si", "Si", "Si", "Si", "Si", "Si", "Sc", "Si", "Si", "Si", "Si", "Si", "Si", "Si", "Ir", "Si", "Ir", "Ir", "Ir", "Ir", "Ir", "Ir", "Ir", "Sc", "Sc", "Sc", "Sc", "Sc", "Sc", "Sc", "Sc", "Ir", "Ir", "Ir", "Ir", "Ir", "Ir", "Ir", "Ir", "Sc", "Sc", "Sc", "Sc", "Sc", "Sc", "Sc", "Sc", "Ir", "Ir", "Ir", "Ir", "Ir", "Ir", "Ir", "Ir", "Sc", "Sc", "Sc", "Sc", "Sc", "Sc", "Sc", "Sc"], "cartesian_positions_angstrom": [[-8.992, 6.0, -18.258], [-7.085, 8.725, -18.254], [-2.275, 4.614, -18.279], [-4.736, 6.598, -18.263], [-0.37, 7.331, -18.259], [0.209, 2.641, -18.185], [2.137, 5.348, -18.174], [-6.65, 3.86, -18.22], [-2.026, 2.305, -16.715], [-0.066, 5.024, -16.677], [-4.435, 4.196, -16.683], [-2.618, 6.88, -16.667], [-6.954, 6.124, -16.589], [-5.106, 8.859, -16.573], [-10.928, 5.923, -16.47], [-8.996, 8.581, -16.428], [-6.538, 3.62, -15.031], [0.02, 2.911, -14.94], [2.141, 5.707, -14.873], [-0.423, 7.182, -14.892], [-2.163, 4.858, -14.769], [-4.755, 6.154, -14.635], [-8.93, 5.149, -14.495], [-7.301, 7.453, -14.353], [-7.422, 9.837, -14.14], [-9.611, 7.36, -13.955], [-2.195, 2.514, -13.93], [-4.237, 3.972, -13.822], [0.046, 5.067, -13.765], [-5.125, 8.334, -13.775], [-2.539, 6.989, -13.673], [-6.715, 5.309, -13.406], [-0.228, 1.179, -12.539], [-7.628, 9.45, -11.648], [-9.615, 8.173, -11.574], [0.006, 4.18, -11.564], [-2.005, 2.875, -11.495], [-4.101, 3.848, -11.476], [-2.117, 7.878, -11.452], [-5.524, 8.441, -11.457], [-7.411, 4.298, -11.348], [-7.682, 10.857, -9.681], [-1.902, 1.362, -9.659], [-9.605, 6.808, -9.649], [0.016, 5.44, -9.596], [-3.947, 5.335, -9.63], [-5.654, 6.934, -9.622], [-2.004, 6.634, -9.531], [-7.581, 5.62, -9.494], [-1.91, 2.723, -7.721], [-7.686, 9.516, -7.725], [-1.965, 8.1, -7.679], [1.919, 2.717, -7.711], [0.016, 4.085, -7.685], [-7.636, 4.155, -7.653], [-3.889, 4.011, -7.702], [-5.707, 8.238, -7.69], [-5.745, 6.831, -5.782], [-1.94, 6.776, -5.751], [-9.61, 6.804, -5.777], [-1.919, 1.367, -5.785], [-7.667, 5.475, -5.735], [-3.859, 5.411, -5.786], [-11.539, 5.439, -5.787], [0.001, 5.442, -5.765], [-7.693, 4.08, -3.846], [-3.846, 4.08, -3.846], [-7.693, 9.519, -3.846], [0.0, 4.08, -3.846], [-5.77, 8.159, -3.846], [-5.77, 2.72, -3.846], [-9.616, 8.159, -3.846], [-1.923, 2.72, -3.846], [-5.77, 6.8, -1.923], [-1.923, 6.8, -1.923], [-9.616, 6.8, -1.923], [-1.923, 1.36, -1.923], [-7.693, 5.44, -1.923], [-3.846, 5.44, -1.923], [-11.539, 5.44, -1.923], [0.0, 5.44, -1.923], [-7.693, 4.08, 0.0], [-3.846, 4.08, 0.0], [-7.693, 9.519, 0.0], [0.0, 4.08, 0.0], [-5.77, 8.159, 0.0], [-5.77, 2.72, 0.0], [-9.616, 8.159, 0.0], [-1.923, 2.72, 0.0], [-5.77, 6.8, 1.923], [-1.923, 6.8, 1.923], [-9.616, 6.8, 1.923], [-1.923, 1.36, 1.923], [-7.693, 5.44, 1.923], [-3.846, 5.44, 1.923], [-11.539, 5.44, 1.923], [0.0, 5.44, 1.923], [-7.693, 4.08, 3.846], [-3.846, 4.08, 3.846], [-7.693, 9.519, 3.846], [0.0, 4.08, 3.846], [-5.77, 8.159, 3.846], [-5.77, 2.72, 3.846], [-9.616, 8.159, 3.846], [-1.923, 2.72, 3.846], [-5.808, 6.761, 5.757], [-1.892, 6.805, 5.749], [-9.614, 6.814, 5.763], [-1.898, 1.365, 5.782], [-7.73, 5.405, 5.762], [-3.832, 5.468, 5.769], [-11.522, 5.434, 5.807], [0.018, 5.45, 5.763], [-7.746, 3.924, 7.587], [-5.717, 2.765, 7.62], [1.944, 2.749, 7.669], [-5.848, 8.074, 7.688], [-1.889, 2.765, 7.69], [0.04, 4.124, 7.7], [-3.793, 4.129, 7.706], [-7.665, 9.543, 7.77], [-7.799, 5.158, 9.506], [-5.946, 6.582, 9.508], [-3.839, 5.644, 9.55], [0.063, 5.592, 9.551], [-1.865, 6.994, 9.592], [-9.455, 6.81, 9.543], [-1.821, 1.418, 9.669], [-7.7, 10.882, 9.753], [-1.944, 4.026, 10.546], [-8.474, 8.069, 11.33], [-8.1, 4.337, 11.732], [-1.676, 7.903, 11.778], [-5.93, 6.745, 11.842], [-10.483, 5.804, 12.041], [0.293, 4.83, 11.886], [-3.883, 5.324, 11.992], [2.683, 4.877, 12.062], [-1.398, 1.823, 12.152], [0.921, 2.651, 12.528], [-6.441, 8.917, 12.551], [-3.855, 7.649, 12.841], [-5.995, 4.559, 12.931], [-3.421, 3.08, 12.922], [-1.624, 5.774, 12.963], [-8.252, 6.491, 13.088], [0.895, 5.987, 14.419], [-1.08, 3.354, 14.495], [-8.577, 9.052, 14.551], [-10.61, 6.382, 14.723], [-8.197, 4.309, 14.69], [-6.116, 7.084, 14.697], [-1.754, 7.871, 14.722], [-3.706, 5.156, 14.75], [-8.315, 6.768, 16.259], [-3.39, 2.757, 16.212], [-1.467, 5.504, 16.209], [-5.904, 4.761, 16.282], [-6.422, 9.483, 16.317], [-3.96, 7.484, 16.305], [0.892, 3.452, 16.259], [-1.082, 0.702, 16.297], [-10.458, 6.465, 17.9], [-1.273, 3.098, 17.829], [-3.688, 5.107, 17.876], [-6.131, 7.13, 17.91], [-8.531, 9.174, 17.891], [0.641, 5.81, 17.834], [-1.757, 7.836, 17.882], [-8.064, 4.423, 17.901], [-6.344, 9.528, 19.528], [-1.066, 0.687, 19.515], [-3.462, 2.726, 19.477], [-5.873, 4.764, 19.473], [-8.27, 6.809, 19.514], [0.864, 3.41, 19.51], [-1.542, 5.443, 19.464], [-3.944, 7.487, 19.476], [-10.418, 6.473, 21.107], [-1.325, 3.05, 21.077], [-3.723, 5.089, 21.097], [-6.082, 7.174, 21.152], [-8.482, 9.203, 21.112], [0.593, 5.779, 21.078], [-1.801, 7.813, 21.111], [-8.008, 4.456, 21.146]]}}, {"contact_face": "(111)", "contact_strains_percent": [-2.2, -4.2], "area_angstrom2": 83.7, "formula": "Ir33Sc33Si112", "electron_barrier_eV": 0.38, "hole_barrier_eV": 0.74, "interface_energy_J_per_m2": 0.52, "rough_electron_barriers_at_the_semiconductors_upper_and_lower_faces_from_the_field_in_its_middle_eV": [0.51, 0.25], "k_mesh": [4, 4, 1], "largest_force_eV_per_angstrom": 0.094, "relaxation_settled": true, "thickest_mixed_layer_angstrom": 2.2, "contact_atoms": 66, "contact_atoms_over_3.6_angstrom_from_the_semiconductors": 35, "structure_from_the_learned_potential": {"lattice_angstrom": [[-7.693, 0.0, 0.0], [-3.846, -10.879, 0.0], [1.829, -1.946, 38.958]], "species": ["Sc", "Sc", "Sc", "Sc", "Sc", "Ir", "Ir", "Ir", "Ir", "Ir", "Sc", "Sc", "Sc", "Sc", "Sc", "Ir", "Si", "Si", "Si", "Si", "Si", "Si", "Si", "Ir", "Ir", "Si", "Sc", "Sc", "Si", "Si", "Si", "Si", "Si", "Si", "Si", "Si", "Si", "Si", "Si", "Si", "Si", "Si", "Si", "Si", "Si", "Si", "Si", "Si", "Si", "Si", "Si", "Si", "Si", "Si", "Si", "Si", "Si", "Si", "Si", "Si", "Si", "Si", "Si", "Si", "Si", "Si", "Si", "Si", "Si", "Si", "Si", "Si", "Si", "Si", "Si", "Si", "Si", "Si", "Si", "Si", "Si", "Si", "Si", "Si", "Si", "Si", "Si", "Si", "Si", "Si", "Si", "Si", "Si", "Si", "Si", "Si", "Si", "Si", "Si", "Si", "Si", "Si", "Si", "Si", "Si", "Si", "Si", "Si", "Si", "Si", "Si", "Si", "Si", "Si", "Si", "Si", "Si", "Si", "Si", "Si", "Si", "Si", "Si", "Si", "Sc", "Ir", "Si", "Si", "Ir", "Ir", "Si", "Ir", "Si", "Si", "Si", "Si", "Si", "Ir", "Sc", "Sc", "Sc", "Sc", "Sc", "Ir", "Ir", "Ir", "Ir", "Ir", "Sc", "Sc", "Sc", "Sc", "Sc", "Ir", "Ir", "Ir", "Ir", "Ir", "Sc", "Sc", "Sc", "Sc", "Sc", "Ir", "Ir", "Ir", "Ir", "Ir", "Sc", "Sc", "Sc", "Sc", "Sc", "Ir", "Ir", "Ir", "Ir", "Ir"], "cartesian_positions_angstrom": [[-7.534, -8.459, -15.608], [-3.679, -6.295, -15.601], [-11.426, -10.646, -15.564], [-3.7, -1.942, -15.524], [-7.525, -4.154, -15.45], [-8.828, -10.569, -14.678], [-8.812, -6.338, -14.679], [-1.148, -2.034, -14.643], [-5.074, -8.5, -14.629], [-4.96, -4.036, -14.608], [-6.334, -1.828, -13.581], [-10.296, -8.426, -13.571], [-5.846, -6.195, -13.485], [-6.184, -10.86, -13.508], [-2.559, -4.246, -13.379], [-7.602, -8.439, -12.771], [-8.34, -6.057, -12.431], [-8.686, -10.687, -12.322], [-1.1, -2.117, -12.179], [-5.131, -3.733, -12.086], [-5.207, -8.669, -12.122], [-11.404, -10.824, -11.781], [-3.664, -6.709, -11.621], [-3.529, -1.861, -11.508], [-7.714, -4.136, -11.16], [-9.197, -7.926, -10.999], [-6.228, -6.844, -10.291], [-6.078, -1.692, -10.298], [-2.162, -3.412, -10.138], [-8.72, -5.808, -9.742], [-3.646, -0.22, -9.738], [-3.513, -5.468, -9.61], [-5.8, -4.298, -9.634], [-5.781, -9.461, -9.632], [-9.37, -9.563, -9.359], [-3.786, -10.577, -9.388], [-1.931, -2.728, -7.82], [-7.738, -6.694, -7.706], [-5.738, -2.791, -7.721], [-3.789, -6.82, -7.682], [-5.803, -8.087, -7.696], [-7.683, -1.397, -7.722], [-3.828, -1.379, -7.692], [-9.543, -8.18, -7.505], [-9.61, -9.574, -5.682], [-5.785, -9.515, -5.791], [-5.755, -4.089, -5.76], [-1.918, -4.049, -5.829], [-7.693, -5.398, -5.762], [-3.826, -5.439, -5.776], [-3.846, -0.022, -5.771], [-0.004, -0.016, -5.788], [-7.693, -6.8, -3.846], [-3.846, -6.8, -3.846], [-3.846, -1.36, -3.846], [-7.693, -1.36, -3.846], [-5.77, -2.72, -3.846], [-1.923, -2.72, -3.846], [-5.77, -8.159, -3.846], [-9.616, -8.159, -3.846], [-5.77, -4.08, -1.923], [-1.923, -4.08, -1.923], [-5.77, -9.519, -1.923], [-9.616, -9.519, -1.923], [-3.846, 0.0, -1.923], [0.0, 0.0, -1.923], [-3.846, -5.44, -1.923], [-7.693, -5.44, -1.923], [-3.846, -1.36, 0.0], [-7.693, -1.36, 0.0], [-3.846, -6.8, 0.0], [-7.693, -6.8, 0.0], [-5.77, -8.159, 0.0], [-9.616, -8.159, 0.0], [-1.923, -2.72, 0.0], [-5.77, -2.72, 0.0], [-5.77, -9.519, 1.923], [-9.616, -9.519, 1.923], [-1.923, -4.08, 1.923], [-5.77, -4.08, 1.923], [-3.846, -5.44, 1.923], [-7.693, -5.44, 1.923], [0.0, 0.0, 1.923], [-3.846, 0.0, 1.923], [-3.846, -6.8, 3.846], [-7.693, -6.8, 3.846], [-7.693, -1.36, 3.846], [-3.846, -1.36, 3.846], [-1.923, -2.72, 3.846], [-5.77, -2.72, 3.846], [-9.616, -8.159, 3.846], [-5.77, -8.159, 3.846], [-1.932, -4.068, 5.768], [-5.771, -4.062, 5.791], [-9.604, -9.532, 5.78], [-5.784, -9.543, 5.759], [-0.0, -0.006, 5.778], [-3.851, -0.034, 5.813], [-7.699, -5.42, 5.762], [-3.851, -5.422, 5.728], [-3.852, -6.844, 7.571], [-7.686, -6.792, 7.67], [-5.783, -8.166, 7.658], [-7.709, -1.37, 7.706], [-1.933, -2.734, 7.71], [-5.781, -2.708, 7.742], [-9.612, -8.166, 7.71], [-3.856, -1.357, 7.802], [-3.866, -5.52, 9.454], [-1.939, -4.152, 9.601], [-0.062, 0.0, 9.608], [-5.806, -9.488, 9.595], [-7.645, -5.478, 9.639], [-5.716, -4.081, 9.662], [-9.668, -9.534, 9.647], [-7.724, -10.824, 9.737], [-3.925, -6.947, 11.289], [-2.402, -2.731, 11.44], [-7.679, -6.893, 11.548], [-9.656, -8.215, 11.638], [-7.96, -1.142, 11.69], [-4.793, -3.253, 11.742], [-5.803, -8.453, 11.731], [-3.575, -0.714, 12.0], [-7.465, -4.066, 12.241], [-9.609, -5.895, 12.864], [-4.345, -5.405, 12.969], [-10.758, -10.272, 12.973], [-5.756, -1.582, 13.182], [-5.504, -10.382, 13.239], [-2.224, -3.65, 13.584], [-9.616, -8.492, 14.035], [-8.329, -10.538, 14.25], [-8.221, -1.618, 14.258], [-4.423, -8.31, 14.333], [-7.99, -6.444, 14.402], [-4.756, -3.477, 14.419], [-5.664, -5.978, 14.869], [-2.932, -5.968, 15.531], [-3.035, -1.666, 15.561], [-6.858, -8.554, 15.539], [-7.225, -3.814, 15.669], [-10.873, -10.473, 15.731], [-4.353, -8.174, 16.718], [-4.427, -3.901, 16.718], [-8.262, -10.465, 16.719], [-8.144, -6.085, 16.75], [-0.606, -1.695, 16.784], [-9.486, -8.231, 17.595], [-5.692, -1.744, 17.619], [-5.656, -6.06, 17.687], [-1.867, -3.898, 17.67], [-5.688, -10.41, 17.695], [-3.082, -6.072, 18.59], [-6.981, -3.891, 18.628], [-3.149, -1.732, 18.586], [-10.817, -10.393, 18.593], [-6.957, -8.242, 18.61], [-8.272, -10.418, 19.575], [-4.393, -8.222, 19.584], [-8.241, -6.075, 19.607], [-4.416, -3.901, 19.593], [-8.262, -1.726, 19.601], [-9.542, -8.241, 20.516], [-5.68, -6.059, 20.578], [-1.853, -3.904, 20.543], [-5.711, -1.713, 20.514], [-5.707, -10.42, 20.495], [-3.153, -1.72, 21.452], [-10.845, -10.418, 21.465], [-6.973, -8.239, 21.46], [-3.126, -6.06, 21.495], [-6.983, -3.906, 21.489], [-8.296, -10.42, 22.436], [-4.416, -8.233, 22.441], [-8.251, -6.081, 22.492], [-4.427, -3.87, 22.476], [-8.294, -1.734, 22.438]]}, "structure_relaxed_in_r2scan": {"lattice_angstrom": [[-7.693, 0.0, 0.0], [-3.846, -10.879, 0.0], [1.842, -1.937, 38.978]], "species": ["Sc", "Sc", "Sc", "Sc", "Sc", "Ir", "Ir", "Ir", "Ir", "Ir", "Sc", "Sc", "Sc", "Sc", "Sc", "Ir", "Si", "Si", "Si", "Si", "Si", "Si", "Si", "Ir", "Ir", "Si", "Sc", "Sc", "Si", "Si", "Si", "Si", "Si", "Si", "Si", "Si", "Si", "Si", "Si", "Si", "Si", "Si", "Si", "Si", "Si", "Si", "Si", "Si", "Si", "Si", "Si", "Si", "Si", "Si", "Si", "Si", "Si", "Si", "Si", "Si", "Si", "Si", "Si", "Si", "Si", "Si", "Si", "Si", "Si", "Si", "Si", "Si", "Si", "Si", "Si", "Si", "Si", "Si", "Si", "Si", "Si", "Si", "Si", "Si", "Si", "Si", "Si", "Si", "Si", "Si", "Si", "Si", "Si", "Si", "Si", "Si", "Si", "Si", "Si", "Si", "Si", "Si", "Si", "Si", "Si", "Si", "Si", "Si", "Si", "Si", "Si", "Si", "Si", "Si", "Si", "Si", "Si", "Si", "Si", "Si", "Si", "Si", "Si", "Si", "Sc", "Ir", "Si", "Si", "Ir", "Ir", "Si", "Ir", "Si", "Si", "Si", "Si", "Si", "Ir", "Sc", "Sc", "Sc", "Sc", "Sc", "Ir", "Ir", "Ir", "Ir", "Ir", "Sc", "Sc", "Sc", "Sc", "Sc", "Ir", "Ir", "Ir", "Ir", "Ir", "Sc", "Sc", "Sc", "Sc", "Sc", "Ir", "Ir", "Ir", "Ir", "Ir", "Sc", "Sc", "Sc", "Sc", "Sc", "Ir", "Ir", "Ir", "Ir", "Ir"], "cartesian_positions_angstrom": [[-7.531, -8.456, -15.612], [-3.674, -6.292, -15.611], [-11.426, -10.638, -15.595], [-3.706, -1.934, -15.501], [-7.535, -4.146, -15.473], [-8.839, -10.575, -14.679], [-8.801, -6.331, -14.681], [-1.152, -2.018, -14.626], [-5.057, -8.494, -14.63], [-4.961, -4.024, -14.602], [-6.352, -1.816, -13.587], [-10.308, -8.445, -13.56], [-5.825, -6.19, -13.493], [-6.169, -10.828, -13.536], [-2.552, -4.255, -13.381], [-7.598, -8.431, -12.788], [-8.284, -6.018, -12.457], [-8.654, -10.702, -12.346], [-1.122, -2.103, -12.156], [-5.176, -3.724, -12.114], [-5.231, -8.659, -12.118], [-11.484, -10.813, -11.756], [-3.669, -6.729, -11.615], [-3.565, -1.879, -11.57], [-7.714, -4.107, -11.15], [-9.16, -7.878, -10.994], [-6.168, -6.819, -10.272], [-6.114, -1.71, -10.355], [-2.217, -3.458, -10.161], [-8.712, -5.816, -9.763], [-3.647, -0.228, -9.777], [-3.58, -5.448, -9.614], [-5.824, -4.301, -9.593], [-5.77, -9.47, -9.653], [-9.366, -9.546, -9.371], [-3.778, -10.585, -9.365], [-1.95, -2.759, -7.843], [-7.742, -6.687, -7.724], [-5.72, -2.797, -7.722], [-3.798, -6.823, -7.696], [-5.815, -8.104, -7.68], [-7.696, -1.422, -7.721], [-3.821, -1.359, -7.706], [-9.544, -8.173, -7.512], [-9.612, -9.57, -5.687], [-5.779, -9.525, -5.784], [-5.756, -4.09, -5.76], [-1.93, -4.051, -5.832], [-7.698, -5.398, -5.772], [-3.833, -5.453, -5.781], [-3.846, -0.018, -5.772], [0.001, -0.031, -5.794], [-7.693, -6.8, -3.846], [-3.846, -6.8, -3.846], [-3.846, -1.36, -3.846], [-7.693, -1.36, -3.846], [-5.77, -2.72, -3.846], [-1.923, -2.72, -3.846], [-5.77, -8.159, -3.846], [-9.616, -8.159, -3.846], [-5.77, -4.08, -1.923], [-1.923, -4.08, -1.923], [-5.77, -9.519, -1.923], [-9.616, -9.519, -1.923], [-3.846, 0.0, -1.923], [0.0, 0.0, -1.923], [-3.846, -5.44, -1.923], [-7.693, -5.44, -1.923], [-3.846, -1.36, 0.0], [-7.693, -1.36, 0.0], [-3.846, -6.8, 0.0], [-7.693, -6.8, 0.0], [-5.77, -8.159, 0.0], [-9.616, -8.159, 0.0], [-1.923, -2.72, 0.0], [-5.77, -2.72, 0.0], [-5.77, -9.519, 1.923], [-9.616, -9.519, 1.923], [-1.923, -4.08, 1.923], [-5.77, -4.08, 1.923], [-3.846, -5.44, 1.923], [-7.693, -5.44, 1.923], [0.0, 0.0, 1.923], [-3.846, 0.0, 1.923], [-3.846, -6.8, 3.846], [-7.693, -6.8, 3.846], [-7.693, -1.36, 3.846], [-3.846, -1.36, 3.846], [-1.923, -2.72, 3.846], [-5.77, -2.72, 3.846], [-9.616, -8.159, 3.846], [-5.77, -8.159, 3.846], [-1.933, -4.073, 5.767], [-5.775, -4.066, 5.794], [-9.603, -9.534, 5.788], [-5.788, -9.544, 5.756], [-0.002, -0.009, 5.784], [-3.85, -0.04, 5.814], [-7.701, -5.429, 5.768], [-3.852, -5.427, 5.728], [-3.85, -6.863, 7.562], [-7.689, -6.802, 7.683], [-5.785, -8.176, 7.659], [-7.713, -1.377, 7.712], [-1.932, -2.749, 7.71], [-5.776, -2.706, 7.738], [-9.61, -8.188, 7.733], [-3.847, -1.364, 7.803], [-3.878, -5.531, 9.436], [-1.946, -4.174, 9.594], [-0.069, -0.031, 9.629], [-5.802, -9.494, 9.592], [-7.637, -5.472, 9.647], [-5.703, -4.072, 9.658], [-9.662, -9.58, 9.667], [-7.698, -10.867, 9.752], [-3.947, -6.944, 11.278], [-2.381, -2.786, 11.452], [-7.68, -6.897, 11.571], [-9.655, -8.163, 11.582], [-7.993, -1.162, 11.711], [-4.797, -3.242, 11.726], [-5.798, -8.463, 11.723], [-3.512, -0.741, 12.028], [-7.398, -4.014, 12.316], [-9.627, -5.792, 12.845], [-4.386, -5.357, 12.93], [-10.752, -10.296, 13.007], [-5.716, -1.535, 13.172], [-5.465, -10.396, 13.223], [-2.168, -3.565, 13.641], [-9.629, -8.459, 13.931], [-8.321, -10.478, 14.239], [-8.196, -1.608, 14.256], [-4.394, -8.336, 14.323], [-7.984, -6.387, 14.343], [-4.749, -3.447, 14.419], [-5.689, -5.909, 14.849], [-2.952, -5.962, 15.5], [-3.043, -1.626, 15.548], [-6.882, -8.5, 15.521], [-7.213, -3.79, 15.684], [-10.829, -10.475, 15.741], [-4.357, -8.171, 16.692], [-4.408, -3.865, 16.711], [-8.237, -10.44, 16.717], [-8.179, -6.064, 16.717], [-0.606, -1.674, 16.768], [-9.492, -8.218, 17.564], [-5.68, -1.721, 17.631], [-5.672, -6.045, 17.667], [-1.87, -3.878, 17.667], [-5.68, -10.383, 17.676], [-3.101, -6.053, 18.592], [-6.981, -3.875, 18.626], [-3.134, -1.705, 18.6], [-10.809, -10.386, 18.601], [-6.963, -8.222, 18.608], [-8.27, -10.398, 19.572], [-4.391, -8.207, 19.57], [-8.248, -6.058, 19.594], [-4.41, -3.885, 19.588], [-8.261, -1.704, 19.599], [-9.538, -8.222, 20.517], [-5.678, -6.048, 20.568], [-1.847, -3.884, 20.556], [-5.706, -1.701, 20.52], [-5.701, -10.399, 20.502], [-3.139, -1.702, 21.458], [-10.843, -10.397, 21.47], [-6.967, -8.222, 21.463], [-3.122, -6.042, 21.499], [-6.981, -3.895, 21.491], [-8.277, -10.406, 22.433], [-4.406, -8.215, 22.447], [-8.253, -6.062, 22.494], [-4.423, -3.863, 22.476], [-8.284, -1.719, 22.446]]}}], "notes_on_the_results": {"notes": ["the chemical potentials given are in the middle of the range that the two crystals allow; the search could add or remove atoms at those, as if from a reservoir, and the interface energy includes what that gained; had the two crystals been their only source, with pure elements left over, the same cells would give about 0.8 J/m², or less if those elements reacted in turn", "at electron barriers under 0.11 eV the Fermi level is inside r²SCAN's own conduction band, whose electrons may hold the barrier up", "in 3 of its 4 cells the two crystals have mixed, so the interface isn't abrupt: the barrier there is that of the mixed layer found, and not of the contact's own crystal and face, and the interface energy includes the heat of that reaction, as far as this thin cell and short search let it go"]}, "run_times": ["structure search with the learned potential PET-MAD, 5 runs (84 to 186 atoms): 447 to 1,021 s each on 16 vCPUs (AMD EPYC, Intel Xeon).", "r²SCAN relaxation in our DFT code, 4 runs (84 to 186 atoms): 81 to 228 s each on 16 vCPUs (AMD EPYC, Intel Xeon).", "r²SCAN single point in our DFT code (84 atoms): 136 s on 16 vCPUs (AMD EPYC).", "r²SCAN single point in our DFT code, 3 runs (135 to 186 atoms): 126 to 317 s each on 16 vCPUs (AMD EPYC, Intel Xeon)."]}